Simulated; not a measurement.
{"film": "amorphous In–Ga–Zn oxide (In:Ga:Zn = 10:1:1)", "defect": "one H in an oxygen vacancy", "method": "Plane-wave PAW DFT in VASP 6.6.1, with the potentials In_d, Ga_d_GW, Zn, O and H, at 450 eV, in a periodic amorphous cell of about 72 metal atoms, made self-consistent at the one k-point (¼, ¼, ¼). Each run begins with a rough one in PBEsol, which in a charged cell gives a BRMIX warning, as it starts from neutral atoms. Every run is a single point at a structure that r²SCAN relaxed in our DFT code, in a cell that a learned potential had quenched. A defect's structure is a minimum from a search about one site. It needn't be the lowest there, nor its charge the stable one. The cell has one defect for about 100 O, and a uniform background cancels any charge. Its O are matched to the perfect film's by the least movement, which also names any vacant site, and a distance from the defect is from the nearest of that site and its H. r²SCAN and LAK are meta-GGAs, and HSE06 is a screened hybrid. A shift is a core electron's binding energy, as XPS sees it, less its element's mean in the perfect cell. An initial-state shift has no hole, and is that of the depth of r²SCAN's 1s level, for the metals too. A shift with the hole comes from the cost in total energy of taking an electron from one atom's O 1s, In 3d, Ga 2p or Zn 2p shell and out of the cell, while the valence electrons relax, without spin, and the atoms and the other core electrons are held. That cost less the 1s level's depth is set against its mean over eight O, or two atoms of that metal, drawn at random from the perfect cell, and the difference is added to the initial-state shift. A defect's cell is aligned with the perfect one on the levels of the half of the atoms that lie furthest from the defect. The atoms described are any hydroxyl's O, the nearest metal to any H on metal and, where electrons are trapped, the nearby metal or pair of metals whose spheres gain most s electrons in r²SCAN. Beside an H, those must also match the metals that hold the electrons in our DFT code. If that leaves no O or no metal, the most changed one is added, which is that within 4 Å whose 1s level the defect moves most, up or down. In, Ga and Zn count as bonded to O within 2.65, 2.35 and 2.5 Å, and to H within 2.45, 2.2 and 2.25, and H to O within 1.3.", "film's_making": "The film is modelled by 7 cubic, periodic and stoichiometric cells of 177 atoms, with no surface and no hydrogen of their own. A learned potential cooled each from a melt, at 30 K/ps from 1,900 to 700 K, at no pressure. Most compositions were cooled more slowly, but those like this one then tend to crystallise. 1 more of this film's cells was dropped for beginning to crystallise. r²SCAN relaxed the cells to zero pressure, though a cube keeps a shear stress of about 1 GPa, and aged them: it put a vacancy (neutral, and +2) or a proton at each O, or a hydride beside each metal atom, relaxed, undid that and relaxed again, and kept any form that was over 0.04 eV lower with no O–O or metal–metal bond. A wider search can still find lower ones. A sputtered or ALD film isn't made so, and its structure may differ.", "known_errors": "An initial-state shift can have the wrong sign beside a defect: in our first 450 or so defects, r²SCAN's hole added 0.4 to 1.0 eV at a hydroxyl, and took 0.3 to 1.0 eV from a metal with trapped electrons, 0.2 ± 0.1 from a hydride's metal and 0.1 ± 0.2 from an O beside a vacancy. Beside a charged defect that was alone, with no free carriers, the shifts would be roughly 0.2 eV higher for each positive charge and lower for each negative one, which can be 100% of them, and that isn't added. The few drawn atoms leave the zero of the shifts with a hole unsure by about 0.04 eV, or 8% of a shift of 0.5 eV. In five defects' cells, a cutoff of 600 eV or four k-points moved r²SCAN's shifts by at most 0.01 eV, or 2% of their mean size. Between gases, such shifts were within about 5% of those of PySCF with all electrons, though each metal had only two or three gases. No larger cell was tried, and no second code has repeated a film.", "lab_check": "Against hydroxyls' measured O 1s shifts in eight crystalline hydroxides and oxyhydroxides, r²SCAN's were 14% (0.16 eV) off on average, mostly too small, which passes our bar of 25%. LAK's and HSE06's were 12% off. In amorphous InGaZnO₄, ZnGa₂O₄ and ZnAl₂O₄, seven separations of O 1s from a metal's line, less the same in that metal's own oxide, were 92% (0.23 eV) off in r²SCAN, which misses that bar, though the sources themselves scatter by 0.1 to 0.3 eV. The shifts of metal–metal bonds in GaSe and InSe had the right sign and were 33% too small, but are too few for a test. No shift at a vacancy or a hydride was checked.", "series": "XPS shifts: single H atoms in oxygen vacancies in amorphous In–Ga–Zn oxide (In:Ga:Zn = 10:1:1)", "cell": {"name": "cell 5, site 167", "atoms_with_no_defect": "In60 Ga6 Zn6 O105", "side_Å": 13.35, "film's_density_g/cm³": 6.57}, "charge": "−1", "hydrogen_is": "H on metal", "metals_about_the_vacant_site_in_the_perfect_film": "In3Zn", "atoms_within_4_Å_of_the_defect_or_described_below,_by_their_numbers_in_this_cell,_xyz_in_Å": "the vacant site: -0.10 0.28 -1.02; H 176: 0.00 0.00 0.00; Zn 69: 1.61 0.13 0.31; In 7: -1.32 -1.33 0.68; In 32: 0.16 0.33 -3.09; In 6: -1.31 1.97 -1.27; O 145: 0.39 -1.93 1.78; O 121: -1.42 2.14 0.78; O 106: 1.29 1.04 2.15; O 172: -0.73 -2.46 -0.95; O 86: 2.41 -1.62 -0.36; O 117: -3.05 -0.43 0.24; In 24: 0.20 -0.29 3.23; O 87: 2.98 1.39 -0.20; O 108: -3.06 1.12 -2.21; O 110: 1.77 -1.07 -3.43; O 93: 0.51 3.53 -1.66; In 21: 1.01 -3.29 0.01; O 123: -1.84 -0.08 2.91; In 11: 0.12 2.78 2.09; Zn 70: 2.25 3.09 -0.80; In 9: -3.10 1.19 1.63; O 81: -1.19 0.08 -4.75", "about_this_form": ["In r²SCAN this form's highest filled level lies over the conduction edge or within 0.3 eV of it, so in a larger cell the band may take its electrons.", "Its H is bonded as at charge +1, and metals nearby trap the two further electrons. Except in Ga-rich films with no In, such forms nearly always lie over their site's form at +1 in HSE06, even with the Fermi level at the conduction edge."], "atoms": [{"line": "O 1s of atom 172", "is": "the most changed O within 4 Å", "neighbours_(and_how_many_O_each_metal_has)": "In at 2.04 Å (5 O), In at 2.07 Å (5 O), In at 2.15 Å (6 O)", "from_the_defect_Å": 2.74, "in_the_perfect_film": "In at 2.08 Å (5 O), In at 2.09 Å (5 O), In at 2.19 Å (5 O), In at 2.39 Å (6 O)", "moved_from_there_Å": 0.41, "initial-state_shift_in_r²SCAN_eV": -0.32, "of_which_the_change_from_the_perfect_film_eV": -0.96, "shift_with_the_hole_eV": {"r²SCAN": -0.27, "LAK": -0.27, "HSE06": -0.28}}, {"line": "Zn 2p of atom 69", "is": "the nearest metal to an H on metal", "neighbours": "O at 1.92, 2.04 and 2.07 Å; H at 1.65 Å; nearest metal Zn at 3.22 Å", "from_the_defect_Å": 1.65, "in_the_perfect_film": "O at 1.92, 1.99, 2.01 and 2.03 Å; nearest metal Zn at 3.10 Å", "moved_from_there_Å": 0.26, "initial-state_shift_in_r²SCAN_eV": 0.46, "of_which_the_change_from_the_perfect_film_eV": 0.53, "shift_with_the_hole_eV": {"r²SCAN": 0.11, "LAK": 0.08, "HSE06": 0.13}}, {"line": "In 3d of atom 32", "is": "a metal with a share of the trapped electrons", "neighbours": "O at 2.15, 2.16 and 2.24 Å; nearest metal In at 2.85 Å", "from_the_defect_Å": 2.09, "in_the_perfect_film": "O at 2.07, 2.08, 2.13, 2.19 and 2.56 Å; nearest metal In at 3.29 Å", "moved_from_there_Å": 1.23, "s_electrons_gained_in_r²SCAN": 0.2, "initial-state_shift_in_r²SCAN_eV": 0.47, "of_which_the_change_from_the_perfect_film_eV": -0.18, "shift_with_the_hole_eV": {"r²SCAN": -0.14, "LAK": -0.15, "HSE06": -0.14}}, {"line": "In 3d of atom 6", "is": "a metal with a share of the trapped electrons", "neighbours": "O at 2.06, 2.16, 2.18 and 2.43 Å; nearest metal In at 2.85 Å", "from_the_defect_Å": 2.09, "in_the_perfect_film": "O at 2.05, 2.13, 2.16, 2.19 and 2.28 Å; nearest metal In at 3.20 Å", "moved_from_there_Å": 0.2, "s_electrons_gained_in_r²SCAN": 0.07, "initial-state_shift_in_r²SCAN_eV": 0.21, "of_which_the_change_from_the_perfect_film_eV": 0.13, "shift_with_the_hole_eV": {"r²SCAN": -0.32, "LAK": -0.34, "HSE06": -0.34}}], "other_atoms_within_4_Å": {"columns": "the atom (and its neighbours), its distance from the defect in Å, its initial-state shift in r²SCAN, and the change in that from the perfect film, in eV", "rows": ["In 7 (5 O and 1 H, was 5 O) 1.99 -0.19 -0.37", "O 145 (In3Zn) 2.65 0.11 -0.39", "O 121 (In3) 2.68 -0.23 0.04", "O 106 (In2Zn) 2.71 -0.10 0.14", "O 86 (In3Zn) 2.92 0.15 -0.05", "O 117 (In3) 3.09 -0.55 -0.09", "In 24 (5 O) 3.25 0.20 0.27", "O 87 (InZn3) 3.29 -0.01 0.10", "O 108 (In2Zn) 3.30 -0.72 -0.23", "O 110 (In4) 3.34 0.11 -0.15", "O 93 (In3Zn) 3.37 -0.05 -0.28", "In 21 (6 O) 3.44 -0.16 -0.34", "O 123 (In4, was In3) 3.44 0.28 0.21", "In 11 (5 O) 3.48 -0.02 0.00", "Zn 70 (4 O) 3.66 0.23 -0.09", "In 9 (6 O) 3.70 -0.25 0.19", "O 81 (In3Zn) 3.89 -0.22 -0.26"]}, "initial-state_shifts_in_r²SCAN_of_the_cell's_104_O": {"mean_change_from_the_perfect_film_of_the_12_within_4_Å_eV": -0.16, "greatest_eV": {"here": 0.61, "at_the_same_sites_in_the_perfect_film": 0.67}, "number_over_+0.8_eV": {"here": 0, "at_the_same_sites_in_the_perfect_film": 0}}, "rough_addition_to_the_shifts_beside_the_defect_if_it_were_alone,_with_no_background_or_free_carriers,_as_a_point_charge_in_the_film's_calculated_static_permittivity_eV": -0.17, "mean_seconds_for_one_hole_on_16_vCPUs,_with_the_last_two_starting_from_r²SCAN's_orbitals": {"the start in PBEsol": 302, "r²SCAN": 436, "LAK": 497, "HSE06": 2708}, "run_times": ["r²SCAN ground state, with core levels and field gradients, in VASP, 2 runs (177 atoms): 831 to 917 s each on 16 vCPUs (AMD EPYC).", "single points with a core hole in r²SCAN, then LAK, then HSE06, in VASP, 4 runs (177 atoms): 3,010 to 4,801 s each on 16 vCPUs (AMD EPYC, Intel Xeon).", "LAK ground state, with core levels and field gradients, in VASP (177 atoms): 701 s on 16 vCPUs (Intel Xeon).", "HSE06 ground state, with core levels and field gradients, in VASP (177 atoms): 2,794 s on 16 vCPUs (AMD EPYC)."]}